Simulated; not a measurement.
{"formula": "Pt2Cu2Zn7", "space_group": "Imm2", "property": "optical response and colour of a metal", "method": {"name": "r²SCAN", "program": "dft", "known_error": "In our tests on 21 metals, its reflectance near 633 nm missed the measured one by 4 percentage points in the median, but by 19 to 28 in copper, TiN and AuAl₂, and in an earlier test by 38 in VN."}, "notes": ["The spectrum is that of independent particles, without local fields or spin–orbit coupling. The free electrons' damping isn't calculated, but taken as 0.1 eV. The transitions between bands are smeared by 0.1 eV, and their lifetimes, which would smooth peaks and dips, are left out.", "A reflectance is a flat surface's at normal incidence, and the colour is that of its mirror reflection in daylight. They and ε are means over polarisations. The film is free-standing and has that mean ε, and the sunlight is AM1.5G. The sphere is far smaller than the wavelength, and a value for a range is a mean over photon energy.", "The lowest plasmon is taken as the first energy at which ε₁ rises through zero with an ε₂ under 2, or under 5 if that zero is sharp. The strongest peak of energy loss can lie far higher. Over 8 eV ε₁ often grazes zero, so the plasmon can be many eV wide, and another zero could have counted. Its energy hasn't been tested against measurement."], "caution": "The crystal's structure or ground state is in some doubt; see the notes after the results.", "structure": {"cell": {"a": 4.144, "b": 10.528, "c": 7.092}, "sites": [["Pt", "4d", 0, 0.2314, 0], ["Cu", "2a", 0, 0, 0.2851], ["Cu", "2b", 0, 0.5, 0.0019], ["Zn", "2a", 0, 0, 0.9325], ["Zn", "4d", 0, 0.1275, 0.5871], ["Zn", "4d", 0, 0.3502, 0.314], ["Zn", "4d", 0, 0.3711, 0.694]], "relaxed_in": "r²SCAN", "starting_structure": "a calculated one from the Alexandria database"}, "values": {"unscreened_plasma_energy_of_free_electrons_eV": 6.11, "least_unscreened_plasma_energy_over_polarisations_eV": 5.22, "polarisation_of_plasmon_and_onset": "along a", "lowest_plasmon_eV": 13.93, "interband_onset_eV": null, "reflectance_percent": {"450 nm": 52, "550 nm": 57, "633 nm": 66, "650 nm": 67}, "permittivity_at_633_nm": {"ε1": -10, "ε2": 14}, "interband_ε2": {"0.5 eV": 94, "0.75 eV": 58, "1 eV": 36, "1.25 eV": 23, "1.5 eV": 16, "2 eV": 13, "3 eV": 12, "5 eV": 6.2}, "plasmonic_quality_−ε1/ε2_at_633_nm": 0.75, "colour_CIELAB": {"L*": 81, "a*": 4, "b*": 5, "C*": 7}, "sunlight_absorbed_by_an_opaque_piece_percent": 30, "daylight_through_a_10_nm_film_percent": 32, "width_of_hyperbolic_range_eV": 0.0, "absorption_of_a_small_sphere_in_water_um2_per_um3": {"400 to 700 nm": 19, "700 to 1350 nm": 4.0}, "mean_interband_ε2_from_800_to_2500_nm": 41}, "ground_state": {"method": "r²SCAN", "program": "dft", "energy_above_hull_meV_per_atom": 46, "magnetic_order": "none"}, "notes_on_the_results": {"notes": ["The free electrons' plasma energy is 6.11 eV (7.1 along a, 5.9 along b and 5.2 along c). The plasmon is given for light polarised along a, where the crystal conducts best. With the transitions between bands, the lowest plasmon lies at 13.93 eV, where that polarisation's ε₁ rises through zero and ε₂, with the free electrons' part, is 1.2.", "For light polarised along a, the ε₂ of the transitions between bands is already over 1 at 0.3 eV, the lowest energy that is looked at, so no onset is given. A clear window, in which it stays under 1 just above the plasmon, is looked for only where the plasmon lies under 5 eV.", "At 633 nm, by axis, ε is −12 + 11i along a, −5.5 + 14i along b and −13 + 17i along c. Depending on the polarisation, it reflects 71% along a, 57% along b and 70% along c, a contrast of 14 points.", "The absorption of a small sphere of it in water has no strong, clear peak between 0.5 and 5 eV, but rises to 86 μm² per μm³ by 5 eV. The sphere's plasmon needs ε₁ near −3.5 and a small ε₂.", "From 2.83 eV to 3.11 eV, ε₁ is negative for one polarisation and positive for another. But to count as hyperbolic it has to be larger in size than ε₂ in both, and no such range is 0.05 eV wide. Within that stretch it comes nearest at 2.96 eV, where ε is −4.8 + 11i along a, 0.74 + 13i along b and −5.7 + 13i along c.", "The remaining notes are on the crystal's structure and ground state.", "The crystal's relaxation moved far from the starting structure."]}, "run_times": {"this_property": ["r²SCAN single point with independent-particle optics (11 atoms, 384 k-points, 192-point k-mesh for the optics, 141 bands, k·p interpolation between the k-points): 2.5 min on 4 vCPUs (AMD EPYC)."]}}